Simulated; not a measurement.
{"formula": "ScHf4Se8", "space_group": "R-3m", "property": "optical response and colour of a metal", "method": {"name": "r²SCAN", "program": "dft", "known_error": "In our tests on 21 metals, its reflectance near 633 nm missed the measured one by 4 percentage points in the median, but by 19 to 28 in copper, TiN and AuAl₂, and in an earlier test by 38 in VN."}, "notes": ["The spectrum is that of independent particles, without local fields or spin–orbit coupling. The free electrons' damping isn't calculated, but taken as 0.1 eV. The transitions between bands are smeared by 0.1 eV, and their lifetimes, which would smooth peaks and dips, are left out.", "A reflectance is a flat surface's at normal incidence, and the colour is that of its mirror reflection in daylight. They and ε are means over polarisations. The film is free-standing and has that mean ε, and the sunlight is AM1.5G. The sphere is far smaller than the wavelength, and a value for a range is a mean over photon energy. The dip is the lowest clear local minimum from 390 to 750 nm, and its place is only rough.", "The lowest plasmon is taken as the first energy at which ε₁ rises through zero with an ε₂ under 2, or under 5 if that zero is sharp. The strongest peak of energy loss can lie far higher. Over 8 eV ε₁ often grazes zero, so the plasmon can be many eV wide, and another zero could have counted. Its energy hasn't been tested against measurement."], "values": {"unscreened_plasma_energy_of_free_electrons_eV": 3.62, "least_unscreened_plasma_energy_over_polarisations_eV": 2.53, "polarisation_of_plasmon_and_onset": "across c", "lowest_plasmon_eV": 19.35, "interband_onset_eV": null, "reflectance_percent": {"450 nm": 35, "550 nm": 30, "633 nm": 21, "650 nm": 19}, "permittivity_at_633_nm": {"ε1": 6.4, "ε2": 2.2}, "dip_in_reflectance": {"wavelength_nm": 720, "reflectance_percent": 16}, "interband_ε2": {"0.5 eV": 6.6, "0.75 eV": 6.7, "1 eV": 2.3, "1.25 eV": 3.5, "1.5 eV": 4.0, "2 eV": 2.2, "3 eV": 4.9, "5 eV": 6.6}, "colour_CIELAB": {"L*": 61, "a*": -11, "b*": -8, "C*": 14}, "sunlight_absorbed_by_an_opaque_piece_percent": 64, "daylight_through_a_10_nm_film_percent": 54, "width_of_hyperbolic_range_eV": 0.27, "absorption_of_a_small_sphere_in_water_um2_per_um3": {"400 to 700 nm": 13, "700 to 1350 nm": 15}, "mean_interband_ε2_from_800_to_2500_nm": 4.4}, "structure": {"cell": {"a": 7.476, "c": 19.068}, "sites": [["Sc", "3a", 0, 0, 0], ["Hf", "3b", 0, 0, 0.5], ["Hf", "9d", 0.5, 0, 0.5], ["Se", "6c", 0, 0, 0.2482], ["Se", "18h", 0.1642, 0.8358, 0.5846]], "relaxed_in": "r²SCAN", "starting_structure": "a guess, made by putting other elements into another crystal's structure, and relaxing or resizing it with learned potentials"}, "ground_state": {"method": "r²SCAN", "program": "dft", "energy_above_hull_meV_per_atom": 0, "magnetic_order": "none"}, "notes_on_the_results": {"notes": ["The free electrons' plasma energy is 3.62 eV (4.1 across c and 2.5 along c). The plasmon is given for light polarised across c, where the crystal conducts best. That polarisation's ε₁ first rises through zero at 1.44 eV, but with an ε₂ of 3.2 that is too damped to count as a plasmon. With such a loss a zero counts only if its width is under a fifth of its energy, and this one's width is 0.56 eV. The lowest zero that is sharp, or has little loss, is the plasmon at 19.35 eV.", "Up to 8 eV, the mean ε₂ of the transitions between bands has local peaks of 4.7 at 1.4 eV, 12 at 2.5 eV and 9.8 at 6.1 eV. For light polarised across c, the ε₂ of the transitions between bands is already over 1 at 0.3 eV, the lowest energy that is looked at, so no onset is given. A clear window, in which it stays under 1 just above the plasmon, is looked for only where the plasmon lies under 5 eV.", "At 633 nm, depending on the polarisation, it reflects 22% across c and 18% along c, a contrast of 3 points by the unrounded values.", "Between 0.5 and 5 eV, a small sphere of it in water absorbs with its most prominent peak at 1.23 eV, where its cross-section for each volume is 28 μm² per μm³ and ε is −3.2 + 3.3i for the polarisation that absorbs most. The sphere's plasmon needs ε₁ near −3.5 and a small ε₂.", "From 0.95 eV to 1.22 eV the crystal is hyperbolic: ε₁ is negative for one polarisation and positive for another, and in both larger in size than ε₂. The loss matters least at 1.02 eV, where ε is −10 + 4.3i across c and 4.2 + 1.6i along c. Its lower end is set by the positive ε₁, and just beyond it ε is 2.0 + 2.2i along c. Its upper end is set by the negative ε₁, and just beyond it ε is −3.2 + 3.3i across c."]}, "run_times": {"this_property": ["r²SCAN single point with independent-particle optics (13 atoms, 6×6×6 k-mesh, 234 bands, k·p interpolation between the k-points): 4.5 min on 4 vCPUs (AMD EPYC)."]}}